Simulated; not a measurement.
{"formula": "Cu6CrO8", "space_group": "Pm-3", "property": "effective masses", "method": {"name": "r²SCAN+U without spin–orbit coupling or phonons, as the bare bands' conductivity masses, averaged over each edge's carriers at 300 K", "program": "The DFT code and BoltzTraP2 26.3.1", "known_error": "We have no test on magnets, whose masses depend strongly on the functional and the U."}, "notes": ["The distance to the next band is the least at one k-point, among the states within 0.1 eV of the edge.", "The masses are averaged over magnetic domains.", "The moments are held in their order, which a real crystal may have lost at 300 K. Another order, even of nearly the same energy, can halve or double a heavy mass.", "These masses can depend strongly on the U, and with the same U two codes differed by a quarter in one of our tests. Real carriers in such a crystal may hop as small polarons, which are left out.", "The remaining notes are on the crystal's structure and ground state.", "r²SCAN binds monovalent Cu in oxides too weakly against divalent Cu and the metal, by about 0.1 eV for each Cu atom in our test against measurement. So it makes Cu₂O unstable against CuO and Cu, though the real one is stable.", "r²SCAN+U can choose the wrong magnetic order, or give one to a crystal that really has none."], "caution": "Some of these results are doubtful; see the notes after them.", "structure": {"cell": {"a": 5.391}, "sites": [["Cu", "6f", 0.2523, 0, 0.5], ["Cr", "1a", 0, 0, 0], ["O", "8i", 0.2269, 0.2269, 0.2269]], "relaxed_in": "r²SCAN+U (U = 1 eV on Cr)", "starting_structure": "a calculated one from the Alexandria database"}, "values": {"electron_mass_mₑ": 1.4, "electron_density_of_states_mass_mₑ": 1.4, "effective_density_of_conduction_states_at_300_K_per_cm3": 4e+19, "distance_to_the_next_conduction_band_of_its_spin_eV": 0.52, "hole_mass_mₑ": 2.1, "hole_density_of_states_mass_mₑ": 4.2, "effective_density_of_valence_states_at_300_K_per_cm3": 2.1e+20, "distance_to_the_next_valence_band_of_its_spin_eV": 0.1}, "ground_state": {"method": "r²SCAN+U", "program": "dft", "energy_above_hull_meV_per_atom": 141, "magnetic_order": "antiferromagnetic"}, "notes_on_the_results": {"notes": ["The gap of these bands, 0.28 eV, is well under HSE06's, 2.44, but HSE06 can overstate the gaps of such compounds, so either may be the nearer.", "The real crystal may be a metal, without these band edges.", "The magnetic cell is twice as large as the crystal's primitive cell. That folds the bands, so the next band can be the same one, brought from another wavevector.", "The remaining notes are on the crystal's structure and ground state.", "In its magnetic order, a distortion strains the crystal by up to 2.5% and shifts atoms by up to 0.09 Å, which is averaged out in the structure that is given.", "The crystal has moments on Cu, which has no U, and in our tests on such compounds so narrow a gap in r²SCAN+U was typically a seventh of HSE06's."]}, "run_times": {"this_property": ["r²SCAN+U single point with band energies, 8 runs (30 atoms, 5×5×5 k-mesh, spin-polarised): from 47 s (bands at 40 k-points) to 2.7 min (bands at 263 k-points) on 16 vCPUs (AMD EPYC), summing to 16 min.", "BoltzTraP2, band interpolation and Boltzmann transport (30 atoms, 10 bands, 554 irreducible k-points): 7 s on 4 vCPUs (Intel Xeon).", "Together these used 4.4 vCPU-hours."]}}